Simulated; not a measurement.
{"formula": "ThPd", "space_group": "Pnma", "property": "orbital make-up of the electronic states", "method": {"name": "r²SCAN, with Löwdin's projections of the states", "program": "our DFT code", "known_error": "In our tests on 61 crystals, our DFT code and VASP agreed within 0.05 eV on a centre and 1 point on a share nine times in ten, but another choice of orbitals often changes a share by 10 to 60% of itself, and typically moves a centre by 0.1 eV, or by 0.3 for an early metal's d and 0.7 for a metal's p."}, "notes": ["Our DFT code projects the states on free atoms' orbitals, made orthogonal by Löwdin's method, and our own script averages over energy, so counts and shares are approximate.", "A shell's centre is the mean energy of the middle 80% of its filled states, over all its element's atoms, and its marks are the means around their 10% and 90% points. Its count includes its share of the bonds, so a formally empty shell has one too.", "Energies are from the Fermi level, and states are counted down to −12 eV, or −17 for Th 6d. A shell may have gaps between its marks, so its centre is a mean and needn't be a level. Weight in a distant band can pull a mark far out, and the centre too.", "Densities of states are of both spins, and are converged to about 5%, except beside narrow peaks and in dips. Those at the Fermi level are averaged over about 0.1 eV, so beside a steep edge they take in its tail.", "The rest of the states lies in shells that aren't named, such as most elements' outer s, or in no orbital, as between the atoms. Most metals' empty p shells aren't projected on, so their neighbours' counts and shares take in part of that weight.", "The d shell of Th is wide enough to take in part of the neighbours' states, so its weight in the filled states and at the Fermi level can be too high.", "The f shell of Th is empty in the free atom, so its count is mixed in from other states, and its weight in the filled states and at the Fermi level depends much on the projection.", "These states are calculated without spin–orbit coupling, which would split Th 5f and Th 6d."], "structure": {"cell": {"a": 7.313, "b": 4.562, "c": 5.856}, "sites": [["Th", "4c", 0.1804, 0.25, 0.1396], ["Pd", "4c", 0.0477, 0.25, 0.6492]], "relaxed_in": "r²SCAN", "starting_structure": "a measured one from the Crystallography Open Database"}, "values": {"filled_shells": {"Th 6d": {"electrons_per_atom": 2.8, "centre_eV": -2.24, "lower_mark_eV": -4.7, "upper_mark_eV": -0.2}, "Th 5f": {"electrons_per_atom": 0.5, "centre_eV": -2.12, "lower_mark_eV": -4.4, "upper_mark_eV": -0.2}, "Pd 4d": {"electrons_per_atom": 9.1, "centre_eV": -3.86, "lower_mark_eV": -4.7, "upper_mark_eV": -2.9}}, "states_at_the_fermi_level_per_eV_per_atom": 0.83, "mean_states_per_eV_per_atom_in_ranges_from_the_fermi_level": {"−1.5 to 0 eV": 0.65, "−0.3 to 0 eV": 0.91, "0 to 0.3 eV": 0.71, "0 to 1.5 eV": 1.25}, "shares_at_the_fermi_level_percent": {"Th 6d": 61, "Th 5f": 15, "Pd 4d": 9, "the rest": 15}, "states_at_the_fermi_level_per_eV_per_atom_of_its_element": {"Th 6d": 1.01, "Th 5f": 0.25, "Pd 4d": 0.15}}, "ground_state": {"method": "r²SCAN", "program": "our DFT code", "energy_above_hull_meV_per_atom": 0, "magnetic_order": "none"}, "notes_on_the_results": {"notes": ["Within 1.5 eV of the Fermi level the density of states, per eV and atom and averaged over about 0.1 eV, is highest (1.77) at +1.20 eV. Within 1.5 eV of the Fermi level it is lowest (0.26) at the lower end of that range."]}, "run_times": {"this_property": ["Our DFT code, r²SCAN single point with density of states (8 atoms, 240 k-points, 1,485-point k-mesh for the density of states): 25 s on 16 vCPUs (AMD EPYC)."]}}